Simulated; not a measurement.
{"formula": "Ba2GaBi5", "space_group": "I4mm", "property": "optical response and colour of a metal", "method": {"name": "r²SCAN+rVV10", "program": "dft", "known_error": "In our tests on 21 metals, its reflectance near 633 nm missed the measured one by 4 percentage points in the median, but by 19 to 28 in copper, TiN and AuAl₂, and in an earlier test by 38 in VN."}, "notes": ["The spectrum is that of independent particles, without local fields or spin–orbit coupling. The free electrons' damping isn't calculated, but taken as 0.1 eV. The transitions between bands are smeared by 0.1 eV, and their lifetimes, which would smooth peaks and dips, are left out.", "A reflectance is a flat surface's at normal incidence, and the colour is that of its mirror reflection in daylight. They and ε are means over polarisations. The film is free-standing and has that mean ε, and the sunlight is AM1.5G. The sphere is far smaller than the wavelength, and a value for a range is a mean over photon energy.", "The lowest plasmon is taken as the first energy at which ε₁ rises through zero with an ε₂ under 2, or under 5 if that zero is sharp. The strongest peak of energy loss can lie far higher. Over 8 eV ε₁ often grazes zero, so the plasmon can be many eV wide, and another zero could have counted. Its energy hasn't been tested against measurement."], "caution": "The crystal's structure or ground state is in some doubt; see the notes after the results.", "values": {"unscreened_plasma_energy_of_free_electrons_eV": 3.5, "least_unscreened_plasma_energy_over_polarisations_eV": 1.07, "polarisation_of_plasmon_and_onset": "across c", "lowest_plasmon_eV": 10.61, "interband_onset_eV": null, "reflectance_percent": {"450 nm": 58, "550 nm": 57, "633 nm": 58, "650 nm": 58}, "permittivity_at_633_nm": {"ε1": -2.4, "ε2": 21}, "interband_ε2": {"0.5 eV": 53, "0.75 eV": 39, "1 eV": 27, "1.25 eV": 20, "1.5 eV": 23, "2 eV": 20, "3 eV": 11, "5 eV": 5.0}, "plasmonic_quality_−ε1/ε2_at_633_nm": 0.11, "colour_CIELAB": {"L*": 81, "a*": 0, "b*": 0, "C*": 0}, "sunlight_absorbed_by_an_opaque_piece_percent": 43, "daylight_through_a_10_nm_film_percent": 23, "width_of_hyperbolic_range_eV": 0.0, "absorption_of_a_small_sphere_in_water_um2_per_um3": {"400 to 700 nm": 13, "700 to 1350 nm": 4.6}, "mean_interband_ε2_from_800_to_2500_nm": 31}, "structure": {"cell": {"a": 7.235, "c": 10.715}, "sites": [["Ba", "4b", 0, 0.5, 0], ["Ga", "2a", 0, 0, 0.1056], ["Bi", "2a", 0, 0, 0.3913], ["Bi", "8c", 0.2251, 0.2251, 0.7481]], "relaxed_in": "r²SCAN+rVV10", "starting_structure": "a calculated one from the Alexandria database"}, "ground_state": {"method": "r²SCAN+rVV10", "program": "dft", "energy_above_hull_meV_per_atom": 109, "magnetic_order": "none"}, "notes_on_the_results": {"notes": ["The free electrons' plasma energy is 3.50 eV (4.2 across c and 1.1 along c). The plasmon is given for light polarised across c, where the crystal conducts best. That polarisation's ε₁ first rises through zero at 1.23 eV, but with an ε₂ of 26 that is too damped to count as a plasmon. The lowest zero that is sharp, or has little loss, is the plasmon at 10.61 eV.", "For light polarised across c, the ε₂ of the transitions between bands is already over 1 at 0.3 eV, the lowest energy that is looked at, so no onset is given. A clear window, in which it stays under 1 just above the plasmon, is looked for only where the plasmon lies under 5 eV.", "At 633 nm, by axis, ε is −10 + 26i across c and 14 + 12i along c. Depending on the polarisation, it reflects 66% across c and 41% along c, a contrast of 25 points.", "The absorption of a small sphere of it in water has no strong, clear peak between 0.5 and 5 eV, but rises to 114 μm² per μm³ by 5 eV. The sphere's plasmon needs ε₁ near −3.5 and a small ε₂.", "From 1.49 eV to 4.07 eV, ε₁ is negative for one polarisation and positive for another, and that is the widest of several such stretches. But to count as hyperbolic it has to be larger in size than ε₂ in both, and no such range is 0.05 eV wide. Within that stretch it comes nearest at 3.56 eV, where ε is −4.8 + 8.8i across c and 4.8 + 11i along c.", "The remaining notes are on the crystal's structure and ground state.", "The crystal's relaxation moved far from the starting structure.", "Started from a learned potential's guess instead, DFT relaxes the crystal into another form, with space group I4mm and 33.20 Å³ per atom, which is 16 meV per atom lower, and which the energy above the hull doesn't count."]}, "run_times": {"this_property": ["r²SCAN+rVV10 single point with independent-particle optics (8 atoms, 200 k-points, 100-point k-mesh for the optics, 141 bands, k·p interpolation between the k-points): 82 s on 4 vCPUs (AMD EPYC)."]}}